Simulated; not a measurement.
{"material": "amorphous La₅₄Al₄₆ oxide", "family": "amorphous high-κ oxides", "design": {"base": "La", "second": "Al", "second_percent": 46, "third": null, "third_percent": 0, "fourth": null, "fourth_percent": 0, "nitrogen": 0}, "nominal_atomic_percent": {"Al": 18.4, "La": 21.6, "O": 60.0}, "method": "One cell of this glass, which learned potentials quenched from the melt and DFT then relaxed. One cell's values scatter about the glass's. Springs kept the hot anions from pairing. So fast a quench leaves more disorder than a real glass has, and the composition may really crystallise or unmix. VASP then calculated the cells in r²SCAN+rVV10 at one k-point, without spin. A cell counts as relaxed if no force is over 0.15 eV/Å. A learned potential proposes how the ions follow a strain or a field, and directions in which it slides are pinned. That can leave one cell's modulus a fifth too high. The moduli are Voigt's averages, an upper bound. Neighbours are counted within 1.32 times the cation's usual distance to its three nearest anions, and their means are over the cations. The mean bond length averages each kind of bond's median. The formation energy is from the elements' crystals and molecules, whose runs had their own cutoff and k-meshes, with no correction. The electrons' responses are plain r²SCAN's. The spectrum is of independent electrons on a finer mesh, with the empty bands raised by HSE06's shift. Tauc's line is fitted where α is 30,000 to 200,000 per cm, and no gap is given where it ends well below the cells' lowest transitions. The index is at 633 nm, from ε∞ in a finite field, with that spectrum's dispersion.", "check_against_measurements": {"summary": "Against measurements on dense films and bulk glasses of oxides and oxynitrides, this method's mean error, and its root-mean-square error in a change, were: density 1% low and 5% (45 cases); Young's modulus 18% low and 21% (29 cases); index 1% high and 3% (34 cases); dielectric constant κ 3% low and 37% (76 cases); Tauc gap 13% low and 23% (31 cases, and 1 with no value). Over amorphous materials of all sorts, they were 1% high and 2% for 50 bond lengths, and 1% high and 13% for 53 coordination numbers. No formation energy or thermal conductivity was compared.", "properties": {"density": {"bar": "met", "least_change_taken_as_resolved": "12%"}, "Young's modulus": {"bar": "missed, with an error in a change of 21% (23% among films), against a bar of 11% and 64% for predicting no change", "least_change_taken_as_resolved": "26%"}, "refractive index": {"bar": "missed, with an error in a change of 4.1% among films, against a bar of 3.5% and 19% for predicting no change", "least_change_taken_as_resolved": "7%"}, "dielectric constant κ": {"bar": "missed, with an error in a change of 37% (45% among films), against a bar of 15% and 90% for predicting no change", "least_change_taken_as_resolved": "57%"}, "Tauc gap": {"bar": "missed, with an error in a change of 23%, against a bar of 9% and 39% for predicting no change", "least_change_taken_as_resolved": "26%"}, "mean bond length": {"bar": "missed, with an error in a change of 2.7% among films, against a bar of 2% and 22% for predicting no change", "least_change_taken_as_resolved": "4%"}, "mean coordination number": {"bar": "missed, with an error in a change of 13% (15% among films), against a bar of 10% and 69% for predicting no change", "least_change_taken_as_resolved": "17%"}}}, "known_limit": "In the comparison with measurements, five of nine films with much La or Zr had a calculated κ of 1.6 to 1.8 times the measured one, though two of LaLuO₃ had a third too little. So a rise in κ that comes from adding either may not be real.", "atoms_in_the_cell": {"Al": 18, "La": 22, "O": 60}, "density_g_per_cm3": 5.232, "youngs_modulus_gpa": 95.36, "mean_coordination": 5.7, "mean_bond_length_angstrom": 2.267, "formation_energy_ev_per_atom": -3.528, "bulk_modulus_gpa": 92.008, "shear_modulus_gpa": 35.924, "failures": [], "structure_from_the_learned_potential": {"cubic_cell_side_angstrom": 11.286, "positions_angstrom": {"Al": [[2.48, 2.881, 3.973], [7.289, 8.654, 2.695], [2.81, 8.175, 1.774], [5.414, 6.973, 9.022], [6.402, 10.222, 9.733], [6.726, 1.294, 0.157], [5.716, 6.622, 0.933], [5.139, 8.77, 5.15], [2.468, 6.677, 7.44], [1.808, 10.045, 0.375], [0.261, 2.308, 6.332], [7.387, 6.586, 4.794], [1.988, 8.314, 4.877], [5.704, 1.42, 7.649], [9.861, 3.398, 3.792], [3.065, 11.103, 5.818], [4.777, 1.531, 4.785], [9.592, 2.2, 0.834]], "La": [[0.76, 4.224, 1.751], [2.809, 5.886, 10.637], [3.509, 9.666, 8.457], [11.174, 9.804, 6.638], [9.221, 10.295, 0.29], [8.943, 6.04, 1.106], [3.235, 2.449, 0.123], [8.013, 8.068, 7.618], [7.173, 4.36, 9.795], [6.561, 3.295, 2.728], [10.836, 4.208, 9.583], [10.888, 5.936, 6.126], [3.824, 5.681, 3.918], [10.555, 8.573, 3.036], [11.022, 7.651, 9.861], [1.084, 0.272, 3.194], [8.735, 0.858, 8.374], [3.258, 3.498, 7.399], [8.33, 0.163, 4.659], [0.76, 0.86, 9.329], [5.011, 10.976, 2.247], [7.52, 3.862, 6.387]], "O": [[7.085, 1.971, 9.911], [8.84, 3.522, 8.26], [2.544, 11.132, 10.505], [1.161, 5.993, 8.436], [2.061, 8.293, 0.098], [3.728, 7.109, 8.575], [3.727, 7.85, 4.671], [5.302, 6.215, 10.574], [0.926, 2.97, 7.827], [4.413, 9.935, 6.241], [6.161, 1.109, 3.854], [2.962, 9.972, 1.793], [11.196, 9.99, 9.319], [7.206, 1.351, 6.703], [9.112, 6.108, 9.987], [8.728, 10.092, 6.526], [0.468, 5.72, 11.25], [0.18, 7.814, 5.04], [10.659, 0.939, 7.002], [8.264, 2.824, 4.24], [6.859, 7.913, 1.181], [0.919, 2.758, 10.952], [6.606, 6.047, 8.178], [5.784, 8.685, 9.156], [2.015, 8.218, 6.794], [2.164, 11.174, 7.401], [3.093, 4.513, 1.144], [1.709, 7.778, 3.056], [4.189, 7.099, 1.716], [10.259, 7.703, 7.59], [4.232, 3.146, 4.324], [10.567, 3.464, 5.427], [6.674, 5.14, 1.244], [10.494, 10.596, 4.256], [9.39, 3.829, 0.24], [9.944, 1.126, 10.708], [5.345, 1.869, 1.105], [8.39, 10.0, 2.541], [5.439, 0.052, 8.741], [1.626, 1.95, 5.228], [2.195, 2.158, 2.395], [0.314, 10.43, 1.231], [10.467, 2.285, 2.461], [8.59, 6.02, 5.955], [8.115, 10.069, 9.429], [2.984, 5.498, 6.27], [8.249, 7.413, 3.492], [6.342, 5.227, 4.375], [3.597, 0.409, 4.148], [4.333, 1.317, 6.467], [6.469, 7.791, 5.731], [1.81, 10.082, 4.952], [10.058, 4.98, 3.043], [1.851, 4.5, 3.859], [5.934, 9.331, 3.634], [3.381, 3.866, 9.603], [5.64, 3.198, 7.833], [9.976, 8.131, 0.75], [6.386, 10.831, 0.108], [8.001, 1.591, 1.331]]}}, "structure_relaxed_by_dft": {"cubic_cell_side_angstrom": 11.263, "positions_angstrom": {"Al": [[2.515, 2.84, 3.981], [7.252, 8.638, 2.679], [2.818, 8.191, 1.751], [5.394, 6.931, 8.983], [6.401, 10.157, 9.734], [6.7, 1.281, 0.132], [5.7, 6.604, 0.912], [5.12, 8.738, 5.147], [2.441, 6.674, 7.438], [1.818, 10.063, 0.345], [0.259, 2.304, 6.303], [7.38, 6.567, 4.775], [1.988, 8.292, 4.864], [5.709, 1.431, 7.721], [9.836, 3.396, 3.767], [3.061, 11.086, 5.824], [4.812, 1.522, 4.843], [9.588, 2.206, 0.792]], "La": [[0.761, 4.209, 1.763], [2.801, 5.87, 10.63], [3.503, 9.658, 8.464], [11.167, 9.777, 6.634], [9.164, 10.321, 0.339], [8.916, 6.049, 1.087], [3.217, 2.426, 0.145], [8.002, 8.044, 7.617], [7.141, 4.341, 9.782], [6.559, 3.292, 2.726], [10.815, 4.21, 9.568], [10.899, 5.887, 6.142], [3.83, 5.653, 3.903], [10.523, 8.54, 3.05], [10.997, 7.668, 9.86], [1.095, 0.251, 3.177], [8.718, 0.821, 8.341], [3.248, 3.488, 7.363], [8.324, 0.167, 4.669], [0.775, 0.877, 9.299], [5.014, 10.984, 2.267], [7.487, 3.864, 6.389]], "O": [[6.995, 1.917, 9.823], [8.837, 3.526, 8.251], [2.568, 11.175, 10.475], [1.136, 5.99, 8.446], [2.104, 8.319, 0.043], [3.71, 7.083, 8.56], [3.71, 7.804, 4.673], [5.286, 6.176, 10.538], [0.9, 2.991, 7.797], [4.403, 9.908, 6.235], [6.168, 1.104, 3.86], [2.96, 9.99, 1.774], [11.256, 9.972, 9.269], [7.171, 1.363, 6.697], [9.09, 6.138, 9.953], [8.701, 10.079, 6.546], [0.456, 5.731, 0.011], [0.207, 7.74, 5.019], [10.621, 0.942, 6.955], [8.255, 2.808, 4.233], [6.845, 7.894, 1.158], [0.864, 2.76, 10.979], [6.586, 5.998, 8.143], [5.78, 8.632, 9.144], [2.001, 8.218, 6.791], [2.157, 11.169, 7.399], [3.095, 4.5, 1.152], [1.697, 7.83, 3.023], [4.174, 7.082, 1.692], [10.247, 7.701, 7.581], [4.255, 3.137, 4.371], [10.576, 3.467, 5.379], [6.652, 5.119, 1.227], [10.476, 10.569, 4.238], [9.313, 3.826, 0.205], [9.902, 1.14, 10.622], [5.349, 1.889, 1.092], [8.329, 10.004, 2.559], [5.433, 11.257, 8.731], [1.641, 1.923, 5.232], [2.238, 2.125, 2.396], [0.318, 10.45, 1.186], [10.445, 2.29, 2.431], [8.591, 5.988, 5.922], [8.124, 10.004, 9.444], [2.89, 5.484, 6.251], [8.227, 7.401, 3.467], [6.318, 5.219, 4.331], [3.611, 0.434, 4.174], [4.338, 1.312, 6.517], [6.459, 7.763, 5.72], [1.82, 10.061, 4.944], [10.003, 4.972, 2.998], [1.875, 4.459, 3.851], [5.882, 9.284, 3.61], [3.318, 3.816, 9.587], [5.631, 3.222, 7.832], [9.935, 8.151, 0.753], [6.377, 10.791, 0.123], [8.006, 1.562, 1.28]]}}, "run_times": ["melt and quench on the learned potential PET-MAD-S 1.6 (with VASP's single points, to correct its pressure), 6 runs (100 atoms): 6,415 to 7,854 s each on 4 vCPUs (AMD EPYC, Intel Xeon).", "r²SCAN+rVV10 relaxation in VASP, 6 runs (100 atoms): 487 to 1,734 s each on 16 vCPUs (AMD EPYC).", "r²SCAN response to a field in VASP, 4 runs (100 atoms): 1,866 to 3,140 s each on 16 vCPUs (AMD EPYC, Intel Xeon).", "r²SCAN+rVV10 force constants in VASP, 4 runs (100 atoms): 800 to 1,309 s each on 16 vCPUs (AMD EPYC).", "r²SCAN+rVV10 elastic constants in VASP, 6 runs (100 atoms): 1,202 to 2,981 s each on 16 vCPUs (AMD EPYC).", "HSE06 levels in VASP, 4 runs (100 atoms): 283 to 625 s each on 16 vCPUs (AMD EPYC, Intel Xeon).", "r²SCAN optical spectrum in VASP, 4 runs (100 atoms): 892 to 1,790 s each on 16 vCPUs (AMD EPYC)."]}